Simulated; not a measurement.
{"formula": "TiVMn2", "space_group": "P4/mmm", "property": "electric field gradients and quadrupole couplings", "method": {"name": "r²SCAN", "program": "dft", "known_error": "In our tests on 74 crystals, none a known magnet or with a U, 83 quadrupole couplings lay typically 10% from the measured ones, but small ones can be far off, and in four salts with nearly degenerate d orbitals Fe's Mössbauer splittings were mostly 1.6 to 3 times too large."}, "notes": ["The gradients are for atoms at rest. Vzz is the tensor's principal value of largest size. A coupling is the size of eQVzz/h, for the isotope's tabulated quadrupole moment Q (Stone, IAEA, INDC(NDS)-0833, 2021).", "The gradients are those of the magnetic state, whose order, uneven filling of the orbitals or slight distortion can give a site a gradient or an asymmetry that the structure's symmetry forbids. Where it makes a site's atoms differ, the largest is given. An NQR line leaves out the hyperfine field of that order, which would split it.", "The remaining notes are on the crystal's structure and ground state.", "r²SCAN can give a metal moments that are too large, or that the real one lacks, and can choose the wrong order."], "caution": "Some of these results are doubtful; see the notes after them.", "values": {"sites": {"Ti": {"Vzz_1e21_V_per_m2": -0.06, "asymmetry": 0.0, "isotope": "49Ti", "quadrupole_coupling_size_MHz": 0.351, "highest_NQR_line_MHz": 0.075}, "V": {"Vzz_1e21_V_per_m2": -0.66, "asymmetry": 0.0, "Vzz_axis": "along c", "isotope": "51V", "quadrupole_coupling_size_MHz": 0.83, "highest_NQR_line_MHz": 0.178}, "Mn": {"Vzz_1e21_V_per_m2": 0.33, "asymmetry": 0.0, "isotope": "55Mn", "quadrupole_coupling_size_MHz": 2.63, "highest_NQR_line_MHz": 0.788}}}, "structure": {"cell": {"a": 2.973, "c": 6.077}, "sites": [["Ti", "1a", 0, 0, 0], ["V", "1b", 0, 0, 0.5], ["Mn", "2h", 0.5, 0.5, 0.2622]], "relaxed_in": "r²SCAN", "starting_structure": "a calculated one from the Open Quantum Materials Database"}, "ground_state": {"method": "r²SCAN", "program": "dft", "energy_above_hull_meV_per_atom": 6, "magnetic_order": "ferrimagnetic"}, "notes_on_the_results": {"notes": ["By Löwdin's projections, V's d orbitals hold 3.94 electrons, and dxy + dx²−y² − (dxz + dyz)/2 − dz² is −0.02, with z along the axis of Vzz. These counts move charge from anions to cations, so they compare only between sites with like neighbours, and to about 0.03 electron. A positive imbalance makes Vzz more positive, but uneven p orbitals, which aren't counted, often outweigh it.", "At Ti and Mn, a coarser mesh of k-points may change the gradient by up to a quarter, or by 0.04 × 10²¹ V/m² where it is small."]}, "run_times": {"this_property": ["r²SCAN single point with electric field gradients, 2 runs (4 atoms, spin-polarised): 35 s (7,056 k-points) and 81 s (18,772 k-points) on 16 vCPUs (AMD EPYC).", "r²SCAN single point (4 atoms, 3,872 k-points, spin-polarised): 81 s on 4 vCPUs (AMD EPYC).", "Together these used 36 vCPU-minutes."]}}